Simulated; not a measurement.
{"formula": "Ga7AlO12", "space_group": "P-1", "property": "shifts of the vibrations at Γ with pressure", "method": {"name": "harmonic modes at Γ, from force constants by perturbation theory in r²SCAN, in cells with 2% less and more volume, with the shape and atoms relaxed", "program": "The DFT code, with our own scripts for the modes and their slopes", "known_error": "In our tests on 14 insulators without moments, half of 62 measured slopes, all under 10 cm⁻¹ per GPa, were met within 0.4, and nine in ten within 1.1."}, "notes": ["A Grüneisen parameter is −d ln ν/d ln V, and a slope is that times the frequency over the bulk modulus, both at zero pressure and 0 K.", "In our tests, two codes' Grüneisen parameters differed by up to 0.15 for lines above 170 cm⁻¹, and mostly by up to 0.4 for those from 90 to 150, and none under 90 was compared. For a line near 90 cm⁻¹ that pressure softens fast, they were −5.9 and −4.4.", "Polar modes are taken at their transverse frequencies.", "The cell's angles change too, so the axes' changes needn't add up to the volume's.", "The remaining notes are on the crystal's structure and ground state.", "The gap in r²SCAN is typically 20 to 30% too narrow, by our tests."], "structure": {"cell": {"a": 7.48, "b": 7.593, "c": 8.363, "alpha": 72.73, "beta": 75.3, "gamma": 67.4}, "sites": [["Ga", "2i", 0.0273, 0.291, 0.2881], ["Ga", "2i", 0.0935, 0.0899, 0.7048], ["Ga", "2i", 0.1635, 0.6586, 0.0444], ["Ga", "2i", 0.2259, 0.4576, 0.4614], ["Ga", "2i", 0.2768, 0.0415, 0.0368], ["Ga", "2i", 0.3427, 0.8434, 0.4545], ["Ga", "2i", 0.4102, 0.4113, 0.7969], ["Al", "2i", 0.4709, 0.21, 0.2102], ["O", "2i", 0.0376, 0.3103, 0.5267], ["O", "2i", 0.0516, 0.276, 0.0557], ["O", "2i", 0.1235, 0.8831, 0.618], ["O", "2i", 0.1249, 0.8677, 0.1315], ["O", "2i", 0.197, 0.4721, 0.6954], ["O", "2i", 0.2207, 0.4358, 0.2195], ["O", "2i", 0.2924, 0.0622, 0.2753], ["O", "2i", 0.3099, 0.0189, 0.8047], ["O", "2i", 0.3752, 0.6338, 0.3697], ["O", "2i", 0.3802, 0.6229, 0.878], ["O", "2i", 0.4496, 0.2231, 0.4359], ["O", "2i", 0.4619, 0.1936, 0.9779]], "relaxed_in": "r²SCAN", "starting_structure": "an ordered model of a disordered alloy, made by putting other elements into a structure from the Materials Project or the Crystallography Open Database and relaxing it with the learned potential PET-OMat"}, "values": {"highest_mode_slope_cm-1_per_GPa": 4.8, "highest_mode_gruneisen_parameter": 1.14, "least_gruneisen_parameter_of_modes_from_50_cm-1": -0.8, "modes": [{"frequency_cm-1": 115, "symmetry": "Ag", "allowed_in": "Raman", "gruneisen_parameter": -0.8, "slope_cm-1_per_GPa": -0.5, "kinetic_energy_and_motion": "Ga 86%"}, {"frequency_cm-1": 117, "symmetry": "Ag", "allowed_in": "Raman", "gruneisen_parameter": 0.5, "slope_cm-1_per_GPa": 0.3, "kinetic_energy_and_motion": "Ga 89%"}, {"frequency_cm-1": 131, "symmetry": "Ag", "allowed_in": "Raman", "gruneisen_parameter": 0.6, "slope_cm-1_per_GPa": 0.4, "kinetic_energy_and_motion": "Ga 86%"}, {"frequency_cm-1": 133, "symmetry": "Au", "allowed_in": "infrared", "gruneisen_parameter": 0.3, "slope_cm-1_per_GPa": 0.2, "kinetic_energy_and_motion": "Ga 88%"}, {"frequency_cm-1": 142, "symmetry": "Au", "allowed_in": "infrared", "gruneisen_parameter": 0.5, "slope_cm-1_per_GPa": 0.3, "kinetic_energy_and_motion": "Ga 83%, O 17%"}, {"frequency_cm-1": 145, "symmetry": "Ag", "allowed_in": "Raman", "gruneisen_parameter": 0.1, "slope_cm-1_per_GPa": 0.1, "kinetic_energy_and_motion": "Ga 90%"}, {"frequency_cm-1": 146, "symmetry": "Au", "allowed_in": "infrared", "gruneisen_parameter": -0.2, "slope_cm-1_per_GPa": -0.1, "kinetic_energy_and_motion": "Ga 81%, O 18%"}, {"frequency_cm-1": 148, "symmetry": "Ag", "allowed_in": "Raman", "gruneisen_parameter": 0.7, "slope_cm-1_per_GPa": 0.6, "kinetic_energy_and_motion": "Ga 81%, O 16%"}, {"frequency_cm-1": 153, "symmetry": "Ag", "allowed_in": "Raman", "gruneisen_parameter": 1.7, "slope_cm-1_per_GPa": 1.4, "kinetic_energy_and_motion": "Ga 86%"}, {"frequency_cm-1": 154, "symmetry": "Au", "allowed_in": "infrared", "gruneisen_parameter": 0.6, "slope_cm-1_per_GPa": 0.5, "kinetic_energy_and_motion": "Ga 83%, O 17%"}, {"frequency_cm-1": 158, "symmetry": "Ag", "allowed_in": "Raman", "gruneisen_parameter": 0.2, "slope_cm-1_per_GPa": 0.2, "kinetic_energy_and_motion": "Ga 74%, O 26%"}, {"frequency_cm-1": 158, "symmetry": "Au", "allowed_in": "infrared", "gruneisen_parameter": 0.4, "slope_cm-1_per_GPa": 0.3, "kinetic_energy_and_motion": "Ga 83%, O 16%"}, {"frequency_cm-1": 161, "symmetry": "Ag", "allowed_in": "Raman", "gruneisen_parameter": 1.2, "slope_cm-1_per_GPa": 1.1, "kinetic_energy_and_motion": "Ga 80%, O 19%"}, {"frequency_cm-1": 161, "symmetry": "Au", "allowed_in": "infrared", "gruneisen_parameter": 0.9, "slope_cm-1_per_GPa": 0.8, "kinetic_energy_and_motion": "Ga 76%, O 23%"}, {"frequency_cm-1": 171, "symmetry": "Ag", "allowed_in": "Raman", "gruneisen_parameter": 0.76, "slope_cm-1_per_GPa": 0.7, "kinetic_energy_and_motion": "Ga 89%"}, {"frequency_cm-1": 177, "symmetry": "Ag", "allowed_in": "Raman", "gruneisen_parameter": 0.72, "slope_cm-1_per_GPa": 0.7, "kinetic_energy_and_motion": "Ga 76%, O 19%"}, {"frequency_cm-1": 180, "symmetry": "Au", "allowed_in": "infrared", "gruneisen_parameter": 1.12, "slope_cm-1_per_GPa": 1.1, "kinetic_energy_and_motion": "Ga 77%, O 18%"}, {"frequency_cm-1": 184, "symmetry": "Ag", "allowed_in": "Raman", "gruneisen_parameter": 0.97, "slope_cm-1_per_GPa": 1.0, "kinetic_energy_and_motion": "Ga 84%"}, {"frequency_cm-1": 186, "symmetry": "Au", "allowed_in": "infrared", "gruneisen_parameter": 1.02, "slope_cm-1_per_GPa": 1.0, "kinetic_energy_and_motion": "Ga 78%, O 16%"}, {"frequency_cm-1": 194, "symmetry": "Au", "allowed_in": "infrared", "gruneisen_parameter": 1.0, "slope_cm-1_per_GPa": 1.1, "kinetic_energy_and_motion": "Ga 83%"}, {"frequency_cm-1": 197, "symmetry": "Ag", "allowed_in": "Raman", "gruneisen_parameter": 0.88, "slope_cm-1_per_GPa": 0.9, "kinetic_energy_and_motion": "Ga 81%"}, {"frequency_cm-1": 199, "symmetry": "Ag", "allowed_in": "Raman", "gruneisen_parameter": 0.87, "slope_cm-1_per_GPa": 0.9, "kinetic_energy_and_motion": "Ga 75%, O 19%"}, {"frequency_cm-1": 201, "symmetry": "Au", "allowed_in": "infrared", "gruneisen_parameter": -0.59, "slope_cm-1_per_GPa": -0.6, "kinetic_energy_and_motion": "O 68%, Ga 30%"}, {"frequency_cm-1": 206, "symmetry": "Ag", "allowed_in": "Raman", "gruneisen_parameter": 0.77, "slope_cm-1_per_GPa": 0.9, "kinetic_energy_and_motion": "Ga 50%, O 48%"}, {"frequency_cm-1": 208, "symmetry": "Au", "allowed_in": "infrared", "gruneisen_parameter": 0.57, "slope_cm-1_per_GPa": 0.7, "kinetic_energy_and_motion": "Ga 58%, O 39%"}, {"frequency_cm-1": 210, "symmetry": "Au", "allowed_in": "infrared", "gruneisen_parameter": 0.17, "slope_cm-1_per_GPa": 0.2, "kinetic_energy_and_motion": "Ga 53%, O 39%"}, {"frequency_cm-1": 214, "symmetry": "Ag", "allowed_in": "Raman", "gruneisen_parameter": 0.94, "slope_cm-1_per_GPa": 1.1, "kinetic_energy_and_motion": "Ga 80%"}, {"frequency_cm-1": 220, "symmetry": "Au", "allowed_in": "infrared", "gruneisen_parameter": -0.73, "slope_cm-1_per_GPa": -0.9, "kinetic_energy_and_motion": "O 73%, Ga 26%"}, {"frequency_cm-1": 225, "symmetry": "Ag", "allowed_in": "Raman", "gruneisen_parameter": 0.56, "slope_cm-1_per_GPa": 0.7, "kinetic_energy_and_motion": "Ga 75%, O 18%"}, {"frequency_cm-1": 228, "symmetry": "Au", "allowed_in": "infrared", "gruneisen_parameter": 0.51, "slope_cm-1_per_GPa": 0.6, "kinetic_energy_and_motion": "Ga 70%, O 27%"}, {"frequency_cm-1": 241, "symmetry": "Au", "allowed_in": "infrared", "gruneisen_parameter": 0.83, "slope_cm-1_per_GPa": 1.1, "kinetic_energy_and_motion": "Ga 82%, O 16%"}, {"frequency_cm-1": 242, "symmetry": "Ag", "allowed_in": "Raman", "gruneisen_parameter": 1.09, "slope_cm-1_per_GPa": 1.4, "kinetic_energy_and_motion": "Ga 70%, O 19%"}, {"frequency_cm-1": 253, "symmetry": "Au", "allowed_in": "infrared", "gruneisen_parameter": 1.08, "slope_cm-1_per_GPa": 1.5, "kinetic_energy_and_motion": "Ga 78%, O 19%"}, {"frequency_cm-1": 253, "symmetry": "Ag", "allowed_in": "Raman", "gruneisen_parameter": 0.6, "slope_cm-1_per_GPa": 0.8, "kinetic_energy_and_motion": "Ga 51%, O 42%"}, {"frequency_cm-1": 262, "symmetry": "Au", "allowed_in": "infrared", "gruneisen_parameter": 0.84, "slope_cm-1_per_GPa": 1.2, "kinetic_energy_and_motion": "Ga 72%, O 26%"}, {"frequency_cm-1": 267, "symmetry": "Ag", "allowed_in": "Raman", "gruneisen_parameter": 0.82, "slope_cm-1_per_GPa": 1.2, "kinetic_energy_and_motion": "Ga 47%, O 38%"}, {"frequency_cm-1": 274, "symmetry": "Au", "allowed_in": "infrared", "gruneisen_parameter": 0.7, "slope_cm-1_per_GPa": 1.1, "kinetic_energy_and_motion": "Ga 60%, O 38%"}, {"frequency_cm-1": 279, "symmetry": "Au", "allowed_in": "infrared", "gruneisen_parameter": 0.6, "slope_cm-1_per_GPa": 0.9, "kinetic_energy_and_motion": "Ga 58%, O 41%"}, {"frequency_cm-1": 284, "symmetry": "Au", "allowed_in": "infrared", "gruneisen_parameter": 0.73, "slope_cm-1_per_GPa": 1.1, "kinetic_energy_and_motion": "Ga 62%, O 37%"}, {"frequency_cm-1": 287, "symmetry": "Ag", "allowed_in": "Raman", "gruneisen_parameter": 0.94, "slope_cm-1_per_GPa": 1.5, "kinetic_energy_and_motion": "Ga 57%, O 43%"}, {"frequency_cm-1": 293, "symmetry": "Ag", "allowed_in": "Raman", "gruneisen_parameter": 0.88, "slope_cm-1_per_GPa": 1.4, "kinetic_energy_and_motion": "Ga 53%, O 46%"}, {"frequency_cm-1": 295, "symmetry": "Ag", "allowed_in": "Raman", "gruneisen_parameter": 0.97, "slope_cm-1_per_GPa": 1.6, "kinetic_energy_and_motion": "Ga 68%, O 29%"}, {"frequency_cm-1": 298, "symmetry": "Au", "allowed_in": "infrared", "gruneisen_parameter": 1.77, "slope_cm-1_per_GPa": 2.9, "kinetic_energy_and_motion": "O 83%; stretches Ga–O"}, {"frequency_cm-1": 305, "symmetry": "Ag", "allowed_in": "Raman", "gruneisen_parameter": 0.86, "slope_cm-1_per_GPa": 1.4, "kinetic_energy_and_motion": "O 80%"}, {"frequency_cm-1": 306, "symmetry": "Au", "allowed_in": "infrared", "gruneisen_parameter": 0.91, "slope_cm-1_per_GPa": 1.5, "kinetic_energy_and_motion": "Ga 60%, O 38%"}, {"frequency_cm-1": 315, "symmetry": "Au", "allowed_in": "infrared", "gruneisen_parameter": 0.97, "slope_cm-1_per_GPa": 1.6, "kinetic_energy_and_motion": "O 75%, Ga 19%"}, {"frequency_cm-1": 321, "symmetry": "Au", "allowed_in": "infrared", "gruneisen_parameter": 0.82, "slope_cm-1_per_GPa": 1.4, "kinetic_energy_and_motion": "O 49%, Ga 46%"}, {"frequency_cm-1": 326, "symmetry": "Au", "allowed_in": "infrared", "gruneisen_parameter": 0.68, "slope_cm-1_per_GPa": 1.2, "kinetic_energy_and_motion": "O 73%, Ga 24%"}, {"frequency_cm-1": 327, "symmetry": "Ag", "allowed_in": "Raman", "gruneisen_parameter": 0.79, "slope_cm-1_per_GPa": 1.4, "kinetic_energy_and_motion": "O 83%, Ga 16%"}, {"frequency_cm-1": 332, "symmetry": "Au", "allowed_in": "infrared", "gruneisen_parameter": 0.71, "slope_cm-1_per_GPa": 1.3, "kinetic_energy_and_motion": "O 58%, Ga 39%"}, {"frequency_cm-1": 333, "symmetry": "Ag", "allowed_in": "Raman", "gruneisen_parameter": 0.71, "slope_cm-1_per_GPa": 1.3, "kinetic_energy_and_motion": "O 58%, Ga 42%"}, {"frequency_cm-1": 335, "symmetry": "Ag", "allowed_in": "Raman", "gruneisen_parameter": 0.92, "slope_cm-1_per_GPa": 1.7, "kinetic_energy_and_motion": "O 54%, Ga 45%"}, {"frequency_cm-1": 342, "symmetry": "Ag", "allowed_in": "Raman", "gruneisen_parameter": 0.85, "slope_cm-1_per_GPa": 1.6, "kinetic_energy_and_motion": "O 66%, Ga 29%"}, {"frequency_cm-1": 356, "symmetry": "Au", "allowed_in": "infrared", "gruneisen_parameter": 1.63, "slope_cm-1_per_GPa": 3.2, "kinetic_energy_and_motion": "O 70%, Ga 20%"}, {"frequency_cm-1": 358, "symmetry": "Ag", "allowed_in": "Raman", "gruneisen_parameter": 1.44, "slope_cm-1_per_GPa": 2.8, "kinetic_energy_and_motion": "O 74%, Ga 23%"}, {"frequency_cm-1": 360, "symmetry": "Ag", "allowed_in": "Raman", "gruneisen_parameter": 1.54, "slope_cm-1_per_GPa": 3.0, "kinetic_energy_and_motion": "O 92%"}, {"frequency_cm-1": 370, "symmetry": "Au", "allowed_in": "infrared", "gruneisen_parameter": 1.31, "slope_cm-1_per_GPa": 2.6, "kinetic_energy_and_motion": "O 59%, Ga 23%, Al 18%"}, {"frequency_cm-1": 370, "symmetry": "Ag", "allowed_in": "Raman", "gruneisen_parameter": 1.21, "slope_cm-1_per_GPa": 2.4, "kinetic_energy_and_motion": "O 63%, Ga 26%"}, {"frequency_cm-1": 381, "symmetry": "Au", "allowed_in": "infrared", "gruneisen_parameter": 1.39, "slope_cm-1_per_GPa": 2.9, "kinetic_energy_and_motion": "O 51%, Al 25%, Ga 24%"}, {"frequency_cm-1": 383, "symmetry": "Ag", "allowed_in": "Raman", "gruneisen_parameter": 1.68, "slope_cm-1_per_GPa": 3.5, "kinetic_energy_and_motion": "O 59%, Ga 23%, Al 18%"}, {"frequency_cm-1": 399, "symmetry": "Ag", "allowed_in": "Raman", "gruneisen_parameter": 1.1, "slope_cm-1_per_GPa": 2.4, "kinetic_energy_and_motion": "O 60%, Al 21%, Ga 19%"}, {"frequency_cm-1": 411, "symmetry": "Au", "allowed_in": "infrared", "gruneisen_parameter": 1.22, "slope_cm-1_per_GPa": 2.7, "kinetic_energy_and_motion": "O 76%, Ga 17%"}, {"frequency_cm-1": 413, "symmetry": "Ag", "allowed_in": "Raman", "gruneisen_parameter": 1.32, "slope_cm-1_per_GPa": 3.0, "kinetic_energy_and_motion": "O 76%"}, {"frequency_cm-1": 415, "symmetry": "Au", "allowed_in": "infrared", "gruneisen_parameter": 1.21, "slope_cm-1_per_GPa": 2.7, "kinetic_energy_and_motion": "O 69%, Ga 16%, Al 15%"}, {"frequency_cm-1": 425, "symmetry": "Au", "allowed_in": "infrared", "gruneisen_parameter": 1.28, "slope_cm-1_per_GPa": 3.0, "kinetic_energy_and_motion": "O 72%, Ga 21%; stretches Ga–O"}, {"frequency_cm-1": 429, "symmetry": "Au", "allowed_in": "infrared", "gruneisen_parameter": 1.15, "slope_cm-1_per_GPa": 2.7, "kinetic_energy_and_motion": "O 51%, Al 30%, Ga 19%"}, {"frequency_cm-1": 432, "symmetry": "Ag", "allowed_in": "Raman", "gruneisen_parameter": 0.96, "slope_cm-1_per_GPa": 2.2, "kinetic_energy_and_motion": "O 77%"}, {"frequency_cm-1": 440, "symmetry": "Ag", "allowed_in": "Raman", "gruneisen_parameter": 1.03, "slope_cm-1_per_GPa": 2.5, "kinetic_energy_and_motion": "O 65%, Al 18%, Ga 17%"}, {"frequency_cm-1": 446, "symmetry": "Ag", "allowed_in": "Raman", "gruneisen_parameter": 1.43, "slope_cm-1_per_GPa": 3.5, "kinetic_energy_and_motion": "O 86%"}, {"frequency_cm-1": 447, "symmetry": "Au", "allowed_in": "infrared", "gruneisen_parameter": 1.46, "slope_cm-1_per_GPa": 3.5, "kinetic_energy_and_motion": "O 89%; stretches Ga–O"}, {"frequency_cm-1": 450, "symmetry": "Ag", "allowed_in": "Raman", "gruneisen_parameter": 1.26, "slope_cm-1_per_GPa": 3.1, "kinetic_energy_and_motion": "O 87%"}, {"frequency_cm-1": 457, "symmetry": "Au", "allowed_in": "infrared", "gruneisen_parameter": 1.31, "slope_cm-1_per_GPa": 3.2, "kinetic_energy_and_motion": "O 88%"}, {"frequency_cm-1": 459, "symmetry": "Au", "allowed_in": "infrared", "gruneisen_parameter": 1.27, "slope_cm-1_per_GPa": 3.2, "kinetic_energy_and_motion": "O 89%; stretches Ga–O"}, {"frequency_cm-1": 468, "symmetry": "Au", "allowed_in": "infrared", "gruneisen_parameter": 1.51, "slope_cm-1_per_GPa": 3.9, "kinetic_energy_and_motion": "O 72%, Al 21%; stretches Ga–O"}, {"frequency_cm-1": 471, "symmetry": "Ag", "allowed_in": "Raman", "gruneisen_parameter": 1.24, "slope_cm-1_per_GPa": 3.2, "kinetic_energy_and_motion": "O 89%; stretches Ga–O"}, {"frequency_cm-1": 475, "symmetry": "Au", "allowed_in": "infrared", "gruneisen_parameter": 1.44, "slope_cm-1_per_GPa": 3.7, "kinetic_energy_and_motion": "O 54%, Al 39%"}, {"frequency_cm-1": 478, "symmetry": "Ag", "allowed_in": "Raman", "gruneisen_parameter": 1.38, "slope_cm-1_per_GPa": 3.6, "kinetic_energy_and_motion": "O 70%, Al 21%; stretches Al–O and Ga–O"}, {"frequency_cm-1": 493, "symmetry": "Ag", "allowed_in": "Raman", "gruneisen_parameter": 1.21, "slope_cm-1_per_GPa": 3.2, "kinetic_energy_and_motion": "O 76%, Al 16%; stretches Ga–O"}, {"frequency_cm-1": 497, "symmetry": "Ag", "allowed_in": "Raman", "gruneisen_parameter": 1.22, "slope_cm-1_per_GPa": 3.3, "kinetic_energy_and_motion": "O 75%, Al 18%"}, {"frequency_cm-1": 532, "symmetry": "Ag", "allowed_in": "Raman", "gruneisen_parameter": 1.45, "slope_cm-1_per_GPa": 4.2, "kinetic_energy_and_motion": "O 84%; stretches Ga–O"}, {"frequency_cm-1": 534, "symmetry": "Au", "allowed_in": "infrared", "gruneisen_parameter": 1.42, "slope_cm-1_per_GPa": 4.1, "kinetic_energy_and_motion": "O 76%, Al 18%; stretches Ga–O and Al–O"}, {"frequency_cm-1": 539, "symmetry": "Au", "allowed_in": "infrared", "gruneisen_parameter": 1.28, "slope_cm-1_per_GPa": 3.7, "kinetic_energy_and_motion": "O 91%; stretches Ga–O"}, {"frequency_cm-1": 554, "symmetry": "Au", "allowed_in": "infrared", "gruneisen_parameter": 1.18, "slope_cm-1_per_GPa": 3.5, "kinetic_energy_and_motion": "O 90%; stretches Ga–O"}, {"frequency_cm-1": 556, "symmetry": "Ag", "allowed_in": "Raman", "gruneisen_parameter": 1.31, "slope_cm-1_per_GPa": 3.9, "kinetic_energy_and_motion": "O 81%; stretches Ga–O"}, {"frequency_cm-1": 575, "symmetry": "Au", "allowed_in": "infrared", "gruneisen_parameter": 1.96, "slope_cm-1_per_GPa": 6.1, "kinetic_energy_and_motion": "O 85%; stretches Ga–O"}, {"frequency_cm-1": 583, "symmetry": "Ag", "allowed_in": "Raman", "gruneisen_parameter": 1.14, "slope_cm-1_per_GPa": 3.6, "kinetic_energy_and_motion": "O 94%; stretches Ga–O"}, {"frequency_cm-1": 597, "symmetry": "Au", "allowed_in": "infrared", "gruneisen_parameter": 1.5, "slope_cm-1_per_GPa": 4.9, "kinetic_energy_and_motion": "O 90%; stretches Ga–O"}, {"frequency_cm-1": 607, "symmetry": "Ag", "allowed_in": "Raman", "gruneisen_parameter": 1.46, "slope_cm-1_per_GPa": 4.8, "kinetic_energy_and_motion": "O 87%; stretches Ga–O"}, {"frequency_cm-1": 619, "symmetry": "Au", "allowed_in": "infrared", "gruneisen_parameter": 1.62, "slope_cm-1_per_GPa": 5.4, "kinetic_energy_and_motion": "O 89%; stretches Ga–O"}, {"frequency_cm-1": 620, "symmetry": "Ag", "allowed_in": "Raman", "gruneisen_parameter": 1.53, "slope_cm-1_per_GPa": 5.1, "kinetic_energy_and_motion": "O 90%; stretches Ga–O"}, {"frequency_cm-1": 626, "symmetry": "Ag", "allowed_in": "Raman", "gruneisen_parameter": 1.45, "slope_cm-1_per_GPa": 4.9, "kinetic_energy_and_motion": "O 87%; stretches Ga–O"}, {"frequency_cm-1": 631, "symmetry": "Au", "allowed_in": "infrared", "gruneisen_parameter": 1.48, "slope_cm-1_per_GPa": 5.1, "kinetic_energy_and_motion": "O 90%; stretches Ga–O"}, {"frequency_cm-1": 633, "symmetry": "Ag", "allowed_in": "Raman", "gruneisen_parameter": 1.57, "slope_cm-1_per_GPa": 5.4, "kinetic_energy_and_motion": "O 88%; stretches Ga–O"}, {"frequency_cm-1": 648, "symmetry": "Ag", "allowed_in": "Raman", "gruneisen_parameter": 1.4, "slope_cm-1_per_GPa": 4.9, "kinetic_energy_and_motion": "O 88%; stretches Ga–O"}, {"frequency_cm-1": 650, "symmetry": "Ag", "allowed_in": "Raman", "gruneisen_parameter": 1.1, "slope_cm-1_per_GPa": 3.9, "kinetic_energy_and_motion": "O 86%; stretches Ga–O"}, {"frequency_cm-1": 661, "symmetry": "Au", "allowed_in": "infrared", "gruneisen_parameter": 0.94, "slope_cm-1_per_GPa": 3.4, "kinetic_energy_and_motion": "O 87%; stretches Ga–O"}, {"frequency_cm-1": 664, "symmetry": "Ag", "allowed_in": "Raman", "gruneisen_parameter": 1.44, "slope_cm-1_per_GPa": 5.2, "kinetic_energy_and_motion": "O 92%; stretches Ga–O"}, {"frequency_cm-1": 675, "symmetry": "Au", "allowed_in": "infrared", "gruneisen_parameter": 1.35, "slope_cm-1_per_GPa": 4.9, "kinetic_energy_and_motion": "O 95%; stretches Ga–O"}, {"frequency_cm-1": 678, "symmetry": "Ag", "allowed_in": "Raman", "gruneisen_parameter": 1.39, "slope_cm-1_per_GPa": 5.1, "kinetic_energy_and_motion": "O 94%; stretches Ga–O"}, {"frequency_cm-1": 678, "symmetry": "Au", "allowed_in": "infrared", "gruneisen_parameter": 1.3, "slope_cm-1_per_GPa": 4.8, "kinetic_energy_and_motion": "O 92%; stretches Ga–O"}, {"frequency_cm-1": 688, "symmetry": "Ag", "allowed_in": "Raman", "gruneisen_parameter": 1.31, "slope_cm-1_per_GPa": 4.9, "kinetic_energy_and_motion": "O 92%; stretches Ga–O"}, {"frequency_cm-1": 688, "symmetry": "Au", "allowed_in": "infrared", "gruneisen_parameter": 1.39, "slope_cm-1_per_GPa": 5.2, "kinetic_energy_and_motion": "O 93%; stretches Ga–O"}, {"frequency_cm-1": 688, "symmetry": "Ag", "allowed_in": "Raman", "gruneisen_parameter": 1.22, "slope_cm-1_per_GPa": 4.6, "kinetic_energy_and_motion": "O 92%; stretches Ga–O"}, {"frequency_cm-1": 699, "symmetry": "Au", "allowed_in": "infrared", "gruneisen_parameter": 1.3, "slope_cm-1_per_GPa": 4.9, "kinetic_energy_and_motion": "O 95%; stretches Ga–O"}, {"frequency_cm-1": 707, "symmetry": "Au", "allowed_in": "infrared", "gruneisen_parameter": 1.32, "slope_cm-1_per_GPa": 5.1, "kinetic_energy_and_motion": "O 93%; stretches Ga–O"}, {"frequency_cm-1": 713, "symmetry": "Ag", "allowed_in": "Raman", "gruneisen_parameter": 1.31, "slope_cm-1_per_GPa": 5.0, "kinetic_energy_and_motion": "O 92%; stretches Ga–O"}, {"frequency_cm-1": 716, "symmetry": "Au", "allowed_in": "infrared", "gruneisen_parameter": 1.23, "slope_cm-1_per_GPa": 4.8, "kinetic_energy_and_motion": "O 94%; stretches Ga–O"}, {"frequency_cm-1": 719, "symmetry": "Ag", "allowed_in": "Raman", "gruneisen_parameter": 1.02, "slope_cm-1_per_GPa": 4.0, "kinetic_energy_and_motion": "O 91%; stretches Ga–O"}, {"frequency_cm-1": 730, "symmetry": "Au", "allowed_in": "infrared", "gruneisen_parameter": 0.99, "slope_cm-1_per_GPa": 3.9, "kinetic_energy_and_motion": "O 91%; stretches Ga–O"}, {"frequency_cm-1": 740, "symmetry": "Au", "allowed_in": "infrared", "gruneisen_parameter": 1.0, "slope_cm-1_per_GPa": 4.0, "kinetic_energy_and_motion": "O 93%; stretches Ga–O"}, {"frequency_cm-1": 743, "symmetry": "Ag", "allowed_in": "Raman", "gruneisen_parameter": 1.03, "slope_cm-1_per_GPa": 4.2, "kinetic_energy_and_motion": "O 98%; stretches Ga–O"}, {"frequency_cm-1": 747, "symmetry": "Au", "allowed_in": "infrared", "gruneisen_parameter": 1.15, "slope_cm-1_per_GPa": 4.7, "kinetic_energy_and_motion": "O 96%; stretches Ga–O"}, {"frequency_cm-1": 751, "symmetry": "Ag", "allowed_in": "Raman", "gruneisen_parameter": 1.0, "slope_cm-1_per_GPa": 4.1, "kinetic_energy_and_motion": "O 91%; stretches Ga–O"}, {"frequency_cm-1": 752, "symmetry": "Au", "allowed_in": "infrared", "gruneisen_parameter": 0.92, "slope_cm-1_per_GPa": 3.8, "kinetic_energy_and_motion": "O 96%; stretches Ga–O"}, {"frequency_cm-1": 765, "symmetry": "Ag", "allowed_in": "Raman", "gruneisen_parameter": 1.1, "slope_cm-1_per_GPa": 4.6, "kinetic_energy_and_motion": "O 91%; stretches Ga–O"}, {"frequency_cm-1": 773, "symmetry": "Ag", "allowed_in": "Raman", "gruneisen_parameter": 1.13, "slope_cm-1_per_GPa": 4.8, "kinetic_energy_and_motion": "O 95%; stretches Ga–O"}, {"frequency_cm-1": 773, "symmetry": "Au", "allowed_in": "infrared", "gruneisen_parameter": 1.14, "slope_cm-1_per_GPa": 4.8, "kinetic_energy_and_motion": "O 90%; stretches Ga–O"}], "bulk_modulus_GPa": 184, "percent_change_of_axes_for_1_percent_of_volume": {"a": 0.34, "b": 0.38, "c": 0.29}}, "ground_state": {"method": "r²SCAN", "program": "dft", "energy_above_hull_meV_per_atom": 2, "magnetic_order": "none"}, "notes_on_the_results": {"notes": ["A separate calculation of its harmonic spectrum, by frozen waves, found no imaginary mode at its own wavevectors."]}, "run_times": {"this_property": ["r²SCAN relaxation in a fixed cell, 9 runs (40 atoms, 100 k-points): from 33 s (1 step) to 69 s (4 steps) on 16 vCPUs (AMD EPYC), summing to 8.4 min.", "r²SCAN DFPT Γ-point phonons with their ground state, 3 runs (40 atoms, 3×3×3 k-mesh): 2.6 to 2.7 min each on 16 vCPUs (AMD EPYC), summing to 8.1 min.", "Together these used 4.4 vCPU-hours."]}}